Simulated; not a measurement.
{"material": "amorphous SiO₂/largely crystalline HfO₂ with an oxide layer of W, at 10.9×10¹⁴ cations/cm²", "family": "thinner and thicker dipole layers between amorphous silica and largely crystalline hafnia", "design": {"dopant": "W", "codopant": null, "share": 50, "cations": 12}, "added_cations_1e14_per_cm2": {"W": 10.88}, "method": "Learned potentials made this structure. NEP89 quenched the two films, and PET-MAD relaxed them, and then, with every mass set to 25 u, melted the middle of the stack at 5000 K, held it at 3200 K for 4.5 ps, cooled it to 1400 K in 9 ps and then to 100 K, and relaxed it. r²SCAN at 500 eV (PAW, Γ point, dipole correction) then relaxed it for up to 12 steps, towards 0.12 eV/Å. Atoms tagged 0 stayed where the potentials put them, and those tagged 2 moved as one body. The undoped stacks' and crystalline oxides' values were calculated beforehand in the DFT code, with the same PAW files. A threshold shift is the vacuum step of a blank, which is the same stack with a layer of HfO₂, less this stack's. Each film's order is measured by the strongest Bragg peak of its outermost 12 cations, which is 1 in a perfect crystal. With only that many atoms, even a glass has a sizeable peak by chance. They are mostly atoms that are held during the melt, so either film can be less ordered nearer the layer. A cell counts only if a chain of bonds to oxygen joins the silica to the hafnia. By our own rule, a bond is within 1.25 times the sum of two covalent radii, or 3.1 Å for Ag, Cd, Hg, Tl, Pb, Bi and Po. This test wasn't applied to the blank's cells, or to those of the check against measurements. The blank's layer has as many cations as this one. What HSE06 adds to the blank is taken from a blank with eight.", "check_against_measurements": "At this dose the method failed its check. With La, Al and Y, mean shifts from the blank were 0.37 V off, where predicting no shift gives 0.29, though the three came out in the measured order. From the stack with no layer, which wasn't the check's zero, they were 0.20 V off. The measured values were interpolated or scaled from other doses, and the other elements and quantities are unchecked at this one. No measured shift was compared for W.", "limits": "There is no silicon channel, gate metal or fixed charge, and the layer was put at the interface by hand. The potentials have no explicit long-range electrostatics. PET-MAD's energies favour large dipoles more than r²SCAN's do, so it probably exaggerates differences between layers. The slab's free faces can set its gap. The melt's height is fixed by an assumed volume for each oxide, which the added thickness mostly repeats.", "zero_of_the_shifts": "The blank only adds HfO₂ to HfO₂, which should shift nothing, yet its vacuum step lies 0.41 ± 0.05 V from that of the stack with no layer, for an unknown cause. So the zero of these shifts is unsure by about that much, and those from the blank were mostly more negative than the measured ones. This layer's mean shift is negative from the blank and positive from the stack with no layer, so the calculation doesn't show which way it moves a threshold.", "threshold_shift_of_all_cells_V": {"mean": -0.392, "standard_error": 0.086, "cells": 108, "mean_from_the_stack_with_no_layer": 0.01}, "r2SCAN": {"vacuum_step_hafnia_less_silica_eV": -0.204, "slab_gap_eV": 2.086, "highest_filled_state_shares": {"O": 0.95, "Si": 0.0, "Hf": 0.05, "W": 0.0}, "lowest_empty_state_shares": {"O": 0.38, "Si": 0.01, "Hf": 0.0, "W": 0.6}, "threshold_shift_V": -0.54, "largest_force_left_eV_per_angstrom": 0.451, "dopants": {"W": {"effective_coordination_number": 4.41, "oxygen_bond_angstrom": 1.828, "share_of_its_oxygens_on_Si": 0.09, "share_of_its_oxygens_on_Hf": 0.39}}, "strongest_Bragg_peak_of_the_outermost": {"Hf": 1.0, "Si": 0.58}, "fewest_bonds_to_cut_to_part_the_films": 4, "Si_O_Si_bridges": 46, "oxygens_on_one_Si": 4, "O_O_bonds": 0}, "structure_from_the_learned_potentials": {"cell_angstrom": [10.5, 10.5, 33.0], "elements": "O O O Si O Si O Si O O O Si Si O Si O Si O O Si O O O Si Si O O O Si Si O Si O Si O Si O Si O Si O O Si O Si O O O O Si O O O O O O O O O O Si O Si O Si O O O O O Si O Hf Hf O Hf O O O O O O Hf O Hf Hf O Hf O Hf O O O O O Hf Hf Hf O O Hf O Hf O O O O Hf Hf O O O Hf O O O Hf O O Hf O O O Hf O O O O O O Hf O Hf O O O Hf O O Hf O O Hf O O O O O W W W O O O O O O O W O O O O O O O W O O O W W O W O O W O O W O O O O O O O O O W W O", "tags": "111010011010001111101001000000111001010101100100101101010011110010001110222112122122121111221112111212121121212122121122212221212111212212121221111111111111111111111111111111111111111111111111", "positions_angstrom": [[2.446, 5.951, 9.97], [3.931, 5.129, 11.904], [4.675, 0.276, 9.938], [3.048, 6.274, 8.546], [5.679, 5.942, 10.017], [3.704, 4.766, 6.081], [3.866, 1.414, 7.592], [5.186, 9.503, 10.795], [10.383, 7.805, 11.385], [5.513, 8.206, 5.467], [8.874, 5.038, 12.538], [8.765, 9.824, 6.399], [5.03, 0.634, 8.408], [2.208, 0.648, 5.643], [2.466, 9.286, 11.709], [5.975, 9.772, 12.181], [5.634, 7.258, 9.073], [8.087, 8.378, 11.918], [8.506, 1.456, 9.895], [8.962, 6.721, 6.59], [7.842, 5.752, 15.008], [8.94, 5.704, 7.87], [10.147, 10.12, 5.555], [0.744, 7.063, 12.523], [7.987, 1.631, 8.386], [7.657, 6.452, 5.62], [0.04, 3.918, 9.027], [5.44, 9.821, 7.517], [5.764, 9.775, 5.91], [8.961, 4.293, 8.667], [3.877, 8.694, 11.261], [6.689, 8.398, 12.736], [0.892, 1.371, 9.234], [3.611, 1.467, 5.991], [2.461, 5.691, 5.478], [5.428, 5.685, 11.611], [8.666, 0.412, 7.589], [9.086, 1.546, 11.396], [1.766, 6.825, 7.725], [0.713, 10.233, 9.189], [6.324, 6.992, 7.664], [8.173, 4.332, 10.09], [2.479, 4.964, 11.218], [6.371, 1.542, 8.459], [6.106, 6.777, 6.058], [9.406, 0.054, 11.965], [8.414, 3.063, 7.737], [5.112, 5.533, 5.655], [1.71, 9.665, 10.346], [1.471, 6.856, 6.116], [6.15, 8.572, 9.867], [9.782, 9.548, 9.675], [4.819, 0.511, 5.315], [1.331, 5.58, 12.205], [8.879, 8.308, 6.995], [6.384, 4.472, 12.047], [3.632, 4.993, 7.702], [3.628, 3.132, 5.669], [1.896, 8.179, 12.759], [10.428, 2.454, 11.348], [9.377, 9.078, 11.208], [5.861, 7.066, 12.321], [1.202, 9.896, 6.061], [1.726, 8.403, 5.582], [7.883, 4.062, 11.671], [1.096, 9.805, 7.666], [4.09, 7.516, 8.745], [7.354, 10.024, 5.582], [8.037, 2.515, 12.168], [2.125, 3.48, 10.643], [0.77, 2.811, 10.007], [10.402, 6.494, 5.848], [3.94, 9.351, 27.251], [9.197, 9.346, 27.263], [5.087, 0.598, 27.685], [0.412, 7.317, 22.206], [5.676, 0.221, 19.967], [0.161, 2.346, 25.867], [1.58, 7.499, 24.033], [5.412, 5.85, 25.866], [5.083, 4.101, 27.681], [6.779, 7.71, 24.117], [3.936, 5.848, 27.251], [7.943, 2.346, 25.68], [6.116, 4.298, 21.747], [1.278, 0.598, 26.149], [1.591, 4.13, 23.933], [2.541, 9.39, 23.553], [6.629, 0.618, 23.989], [2.981, 5.682, 23.562], [0.164, 9.348, 25.868], [7.938, 5.85, 25.68], [4.128, 10.464, 23.568], [1.403, 0.521, 23.966], [6.358, 2.286, 22.139], [1.273, 7.597, 26.145], [7.986, 3.314, 18.91], [7.906, 2.186, 23.554], [9.112, 7.93, 22.999], [2.647, 0.603, 27.624], [10.498, 0.556, 22.49], [10.34, 7.592, 27.679], [8.029, 6.182, 23.631], [5.082, 7.598, 27.682], [1.753, 5.738, 22.01], [9.762, 2.546, 22.624], [7.901, 0.598, 27.642], [8.159, 6.36, 20.159], [3.937, 2.348, 27.253], [4.588, 4.786, 22.944], [2.686, 5.844, 25.662], [9.331, 9.28, 16.203], [1.274, 4.096, 26.146], [2.692, 9.359, 25.664], [8.108, 4.057, 20.761], [5.418, 9.351, 25.872], [0.392, 4.224, 22.34], [3.639, 8.542, 18.594], [2.643, 4.099, 27.62], [9.195, 2.344, 27.263], [0.158, 5.845, 25.863], [9.887, 5.559, 23.336], [7.898, 7.599, 27.637], [6.528, 4.099, 26.162], [10.34, 4.095, 27.681], [8.7, 10.38, 21.531], [2.69, 2.346, 25.663], [6.081, 3.593, 17.941], [2.644, 7.6, 27.614], [7.081, 6.179, 21.877], [7.794, 9.426, 23.444], [7.234, 4.172, 23.763], [9.192, 5.844, 27.262], [0.938, 9.266, 22.223], [7.897, 4.097, 27.636], [7.947, 9.356, 25.681], [5.12, 0.547, 22.041], [10.344, 0.595, 27.684], [3.598, 7.479, 22.465], [6.532, 0.599, 26.166], [9.543, 10.24, 18.836], [5.417, 2.348, 25.873], [6.527, 7.599, 26.163], [2.312, 9.876, 15.567], [9.611, 3.495, 14.496], [8.469, 2.861, 16.858], [3.713, 9.57, 21.104], [0.109, 1.248, 16.8], [2.557, 8.781, 17.21], [10.472, 6.003, 17.724], [3.414, 7.848, 20.638], [4.227, 6.408, 19.862], [7.273, 7.6, 16.895], [1.584, 7.328, 17.012], [8.909, 5.225, 18.371], [5.079, 6.168, 14.677], [5.14, 6.163, 17.228], [10.324, 6.838, 13.846], [5.689, 7.373, 15.704], [9.12, 0.452, 23.936], [0.383, 1.234, 14.247], [2.254, 1.749, 18.672], [6.509, 9.538, 21.832], [6.475, 5.386, 19.586], [8.221, 0.893, 15.009], [9.812, 7.626, 18.349], [8.451, 8.841, 17.595], [1.69, 7.714, 20.377], [1.631, 3.52, 20.751], [1.145, 5.232, 18.648], [3.011, 2.845, 19.921], [2.059, 0.684, 14.337], [4.707, 3.776, 20.297], [5.009, 4.925, 18.527], [7.767, 8.346, 19.716], [7.759, 1.524, 19.709], [0.357, 1.009, 18.816], [3.388, 4.07, 18.37], [7.236, 10.119, 18.017], [9.338, 5.308, 14.337], [4.308, 8.438, 16.088], [0.707, 0.895, 20.575], [3.001, 2.021, 14.782], [9.986, 2.557, 18.942], [6.638, 8.376, 14.368], [9.944, 6.145, 20.864], [2.592, 0.142, 12.632], [1.459, 9.871, 18.042], [10.41, 5.401, 16.007], [9.387, 1.961, 15.629], [7.385, 10.261, 20.084], [3.593, 1.691, 21.142]]}, "structure_after_r2SCAN": {"cell_angstrom": [10.5, 10.5, 33.0], "elements": "O O O Si O Si O Si O O O Si Si O Si O Si O O Si O O O Si Si O O O Si Si O Si O Si O Si O Si O Si O O Si O Si O O O O Si O O O O O O O O O O Si O Si O Si O O O O O Si O Hf Hf O Hf O O O O O O Hf O Hf Hf O Hf O Hf O O O O O Hf Hf Hf O O Hf O Hf O O O O Hf Hf O O O Hf O O O Hf O O Hf O O O Hf O O O O O O Hf O Hf O O O Hf O O Hf O O Hf O O O O O W W W O O O O O O O W O O O O O O O W O O O W W O W O O W O O W O O O O O O O O O W W O", "tags": "111010011010001111101001000000111001010101100100101101010011110010001110222112122122121111221112111212121121212122121122212221212111212212121221111111111111111111111111111111111111111111111111", "positions_angstrom": [[2.455, 5.954, 9.971], [3.969, 5.134, 11.896], [4.696, 0.264, 9.938], [3.048, 6.274, 8.546], [5.688, 5.932, 10.001], [3.704, 4.766, 6.081], [3.866, 1.414, 7.592], [5.234, 9.488, 10.783], [10.465, 7.853, 11.412], [5.513, 8.206, 5.467], [8.926, 5.042, 12.622], [8.765, 9.824, 6.399], [5.03, 0.634, 8.408], [2.208, 0.648, 5.643], [2.559, 9.313, 11.694], [6.036, 9.753, 12.161], [5.636, 7.253, 9.072], [8.126, 8.36, 11.783], [8.507, 1.464, 9.896], [8.962, 6.721, 6.59], [8.099, 5.654, 15.213], [8.94, 5.704, 7.87], [10.147, 10.12, 5.555], [0.821, 7.128, 12.562], [7.987, 1.631, 8.386], [7.657, 6.452, 5.62], [0.04, 3.918, 9.027], [5.44, 9.821, 7.517], [5.764, 9.775, 5.91], [8.961, 4.293, 8.667], [3.93, 8.653, 11.217], [6.783, 8.379, 12.686], [0.942, 1.397, 9.213], [3.611, 1.467, 5.991], [2.461, 5.691, 5.478], [5.467, 5.686, 11.604], [8.666, 0.412, 7.589], [9.097, 1.556, 11.397], [1.766, 6.825, 7.725], [0.768, 10.259, 9.194], [6.324, 6.992, 7.664], [8.226, 4.358, 10.121], [2.507, 4.986, 11.233], [6.371, 1.542, 8.459], [6.106, 6.777, 6.058], [9.421, 0.064, 11.963], [8.414, 3.063, 7.737], [5.112, 5.533, 5.655], [1.776, 9.706, 10.346], [1.471, 6.856, 6.116], [6.181, 8.573, 9.827], [9.845, 9.573, 9.668], [4.819, 0.511, 5.315], [1.395, 5.638, 12.234], [8.879, 8.308, 6.995], [6.437, 4.494, 12.046], [3.632, 4.993, 7.702], [3.628, 3.132, 5.669], [1.967, 8.255, 12.782], [10.45, 2.444, 11.333], [9.438, 9.098, 11.193], [5.894, 7.087, 12.27], [1.202, 9.896, 6.061], [1.726, 8.403, 5.582], [7.948, 4.095, 11.715], [1.096, 9.805, 7.666], [4.09, 7.516, 8.745], [7.354, 10.024, 5.582], [8.079, 2.536, 12.183], [2.132, 3.506, 10.658], [0.79, 2.827, 10.005], [10.402, 6.494, 5.848], [4.462, 9.454, 27.494], [9.719, 9.449, 27.506], [5.609, 0.701, 27.928], [0.86, 7.418, 22.34], [6.418, 0.364, 20.036], [0.682, 2.449, 26.109], [2.108, 7.583, 24.28], [5.934, 5.953, 26.109], [5.605, 4.204, 27.923], [7.274, 7.79, 24.329], [4.458, 5.95, 27.493], [8.465, 2.449, 25.923], [6.549, 4.341, 22.037], [1.8, 0.701, 26.391], [2.178, 4.24, 24.207], [2.984, 9.486, 23.848], [7.155, 0.681, 24.261], [3.44, 5.889, 23.783], [0.685, 9.451, 26.111], [8.46, 5.952, 25.922], [4.625, 10.337, 23.383], [1.903, 0.661, 24.178], [6.875, 2.337, 22.35], [1.794, 7.7, 26.387], [8.605, 3.248, 18.916], [8.401, 2.243, 23.813], [9.679, 7.974, 23.428], [3.168, 0.706, 27.867], [11.018, 0.63, 22.628], [10.862, 7.695, 27.921], [8.536, 6.248, 23.834], [5.604, 7.701, 27.924], [2.182, 5.839, 22.204], [10.219, 2.631, 22.749], [8.423, 0.701, 27.884], [8.55, 6.374, 20.207], [4.459, 2.45, 27.496], [5.051, 4.998, 23.164], [3.208, 5.947, 25.904], [9.751, 9.268, 16.209], [1.796, 4.199, 26.389], [3.213, 9.462, 25.906], [8.198, 4.307, 20.573], [5.94, 9.454, 26.114], [1.051, 4.183, 22.634], [3.916, 8.312, 18.42], [3.165, 4.202, 27.862], [9.716, 2.446, 27.506], [0.68, 5.948, 26.106], [10.332, 5.517, 23.322], [8.419, 7.702, 27.879], [7.05, 4.202, 26.405], [10.862, 4.198, 27.924], [9.436, 10.189, 21.651], [3.212, 2.449, 25.905], [6.701, 3.882, 18.272], [3.166, 7.703, 27.856], [7.605, 6.185, 22.057], [8.313, 9.475, 23.693], [7.702, 4.238, 23.993], [9.714, 5.947, 27.505], [1.484, 9.361, 22.481], [8.418, 4.2, 27.879], [8.468, 9.459, 25.923], [5.68, 0.594, 21.975], [10.866, 0.698, 27.926], [3.973, 7.639, 22.56], [7.054, 0.702, 26.408], [10.082, 10.251, 18.947], [5.939, 2.451, 26.115], [7.049, 7.702, 26.406], [2.83, 10.129, 15.547], [9.904, 3.487, 14.478], [8.826, 2.853, 16.868], [4.528, 9.444, 20.748], [0.49, 1.256, 16.834], [2.918, 8.801, 17.09], [10.878, 6.085, 17.684], [3.788, 7.842, 20.723], [4.252, 6.273, 19.917], [7.519, 7.788, 16.87], [1.791, 7.459, 16.809], [9.403, 5.226, 18.477], [5.468, 6.074, 14.609], [5.452, 6.149, 17.156], [10.41, 6.882, 13.883], [5.986, 7.296, 15.664], [9.626, 0.539, 24.065], [0.791, 1.331, 14.263], [2.754, 1.835, 18.781], [7.174, 9.691, 21.964], [6.636, 6.262, 19.53], [8.649, 0.842, 15.046], [10.146, 7.655, 18.297], [8.804, 8.913, 17.585], [2.055, 7.986, 20.513], [2.189, 3.593, 20.921], [1.642, 5.424, 18.591], [3.544, 2.969, 19.981], [2.485, 0.84, 14.259], [5.241, 3.963, 20.488], [5.484, 5.153, 18.683], [8.231, 8.468, 19.684], [8.547, 1.586, 20.003], [0.91, 1.006, 18.893], [3.935, 4.068, 18.474], [7.864, 10.366, 18.041], [9.547, 5.282, 14.402], [4.543, 8.334, 15.896], [1.19, 0.943, 20.664], [3.43, 2.229, 14.5], [10.613, 2.617, 18.928], [6.904, 8.33, 14.298], [10.311, 6.623, 20.911], [2.842, 0.18, 12.548], [1.967, 9.98, 18.018], [10.724, 5.379, 15.994], [9.787, 1.941, 15.662], [8.111, 10.304, 20.237], [4.19, 1.725, 21.1]]}, "notes_on_the_results": {"note": "This is one small cell. Its step scatters from cell to cell by 0.6 to 1.2 V, depending on the layer, so only the mean of many is a prediction. A state's shares are as the DFT code divides it among the atoms, and another division would give other shares. In 25 of the 108 cells in the mean, cutting 3 bonds or fewer would part the two films. The other 83 have a mean shift of −0.36 ± 0.10 V."}, "run_times": ["melt and quench of 2 cells with the learned potential PET-MAD, 64 runs (192 atoms): 2,823 to 6,207 s each on 4 vCPUs (AMD EPYC, Intel Xeon).", "r²SCAN relaxation, 128 runs (192 atoms): 179 to 1,510 s each on 16 vCPUs (AMD EPYC, Intel Xeon).", "HSE06 single point, 4 runs (192 atoms): 663 to 1,367 s each on 16 vCPUs (AMD EPYC, Intel Xeon)."]}